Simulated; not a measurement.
{"formula": "MgMnSe2", "space_group": "P-4m2", "property": "effective masses", "method": {"name": "r²SCAN+rVV10 without spin–orbit coupling or phonons, as the bare bands' conductivity masses, averaged over each edge's carriers at 300 K", "program": "The DFT code and BoltzTraP2 26.3.1", "known_error": "We have no test on magnets or on bands as narrow as its holes', whose masses depend strongly on the functional, and whose real carriers often hop as small polarons."}, "notes": ["A carrier's mass is the harmonic mean over directions.", "The distance to the next band is the least at one k-point, among the states within 0.1 eV of the edge.", "The moments are held in their order, which a real crystal may have lost at 300 K. Another order, even of nearly the same energy, can halve or double a heavy mass.", "The remaining notes are on the crystal's structure and ground state.", "Without a U, the gap in r²SCAN+rVV10 of a compound with moments on an open d shell can be several times too narrow.", "r²SCAN+rVV10 can choose the wrong magnetic order, or give one to a crystal that really has none."], "caution": "Some of these results are doubtful; see the notes after them.", "values": {"electron_mass_mₑ": 0.78, "electron_masses_by_direction_mₑ": {"in the ab plane": 0.7, "along c": 1.0}, "electron_density_of_states_mass_mₑ": 1.1, "effective_density_of_conduction_states_at_300_K_per_cm3": 2.7e+19, "distance_to_the_next_conduction_band_of_its_spin_eV": 0.03, "hole_mass_mₑ": 3.4, "hole_masses_by_direction_mₑ": {"in the ab plane": 3.5, "along c": 3.4}, "hole_density_of_states_mass_mₑ": 8.8, "effective_density_of_valence_states_at_300_K_per_cm3": 6.6e+20, "distance_to_the_next_valence_band_of_its_spin_eV": 0.0}, "structure": {"cell": {"a": 4.152, "c": 5.878}, "sites": [["Mg", "1a", 0, 0, 0], ["Mn", "1c", 0.5, 0.5, 0.5], ["Se", "2g", 0, 0.5, 0.255]], "relaxed_in": "r²SCAN+rVV10", "starting_structure": "a calculated one, made by putting other elements into a structure from the Materials Project or the Crystallography Open Database and relaxing it with the learned potential PET-OMat"}, "ground_state": {"method": "r²SCAN+rVV10", "program": "dft", "energy_above_hull_meV_per_atom": 29, "magnetic_order": "antiferromagnetic"}, "notes_on_the_results": {"notes": ["HSE06 puts a band edge in another valley, so the masses may differ from these.", "The magnetic cell is twice as large as the crystal's primitive cell. That folds the bands, so the next band can be the same one, brought from another wavevector."]}, "run_times": {"this_property": ["r²SCAN+rVV10 single point with band energies, 6 runs (8 atoms, 200 k-points, spin-polarised): from 12 s (bands at 30 k-points) to 39 s (bands at 320 k-points) on 16 vCPUs (AMD EPYC), summing to 2.5 min.", "r²SCAN+rVV10 single point with band energies (8 atoms, 200 k-points, bands at 1 k-point, spin-polarised): 21 s on 4 vCPUs (AMD EPYC).", "BoltzTraP2, band interpolation and Boltzmann transport (8 atoms, 16 bands, 507 irreducible k-points): 17 s on 4 vCPUs (Intel Xeon).", "Together these used 43 vCPU-minutes."]}}